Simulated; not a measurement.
{"formula": "Ba2MgAu3In4", "space_group": "P-4m2", "property": "relaxed structure and formation energy", "method": {"name": "r²SCAN", "program": "dft", "known_error": "On alloys and other crystals with few anions or none in our tests, it missed measured formation enthalpies by 0.05 eV per atom and volumes by 1.5% on average. Its competing phases and elements may have used any of our builds. Put on one zero, their energies agreed within 0.13 meV per atom in nine of ten, but about one magnetic run in fifty ended in another state."}, "notes": ["A learned potential took the relaxation's first steps, and DFT finished it. No distortion of lower symmetry was looked for, except any that an order of spins or orbitals brings, so the crystal may be unstable against one.", "The values with spin–orbit coupling rest on a further run, with no atom moved. All the others leave it out.", "The hull is built from a list of measured and predicted phases of these elements, in the same method. Most of those were relaxed by a learned potential and then loosely by DFT, which in a few left the potential's cell as it was.", "In our tests the cohesive energies of 22 transition metals missed by 0.4 eV per atom on average, and a compound carries its elements' errors in proportion.", "The states at the Fermi level are averaged over about 0.1 eV.", "A label such as Au1 counts that element's sites, in the structure's order.", "The formation energy is relative to bcc Ba, hcp Mg, fcc Au and tetragonal In.", "Our list of phases has no other structure of this formula, so none was compared."], "values": {"formation_energy_eV_per_atom": -0.586, "energy_above_hull_meV_per_atom": 65, "cohesive_energy_eV_per_atom": 3.15, "band_gap_eV": 0.0, "states_at_fermi_level_per_eV_per_atom": 0.57, "unenhanced_sommerfeld_coefficient_mJ_per_K2_per_mol_of_atoms": 1.34, "density_g_per_cm3": 8.36, "volume_Å3_per_atom": 26.8, "magnetic_order": "none", "formation_energy_with_spin_orbit_eV_per_atom": -0.595, "band_gap_with_spin_orbit_eV": 0.0, "states_at_fermi_level_with_spin_orbit_per_eV_per_atom": 0.56, "dimensions_of_bonding": 3, "is_polar": false, "nearest_neighbours_Å": {"Au–In": 2.79, "Mg–In": 2.86, "Ba–Au": 3.63}, "neighbours": {"Ba": "6 Au (4 at 3.63 and 2 at 3.84 Å), 8 In (4 at 3.64 and 4 at 3.77 Å) and 2 Mg at 3.84 Å", "Mg": "4 In at 2.86 Å, 4 Au at 3.36 Å and 4 Ba at 3.84 Å [distorted cuboctahedron]", "Au1": "4 In at 2.86 Å, 4 Mg at 3.36 Å and 4 Ba at 3.84 Å [distorted cuboctahedron]", "Au2": "5 In (1 at 2.79 and 4 at 2.84 Å) and 4 Ba at 3.63 Å", "In1 and In2": "4 Au at 2.84 Å, 4 In at 3.36 Å and 4 Ba at 3.77 Å [distorted cuboctahedron]", "In3": "3 Au (1 at 2.79 and 2 at 2.86 Å), 2 Mg at 2.86 Å and 4 Ba at 3.64 Å"}, "lowest_mixture_of_other_formulas": [{"formula": "BaAuIn3", "space_group": "I4mm", "share_of_atoms": 0.5, "formation_energy_eV_per_atom": -0.616, "structure_is_by_analogy": true}, {"formula": "MgAu", "space_group": "Pm-3m", "share_of_atoms": 0.2, "formation_energy_eV_per_atom": -0.61, "structure_is_from": "the Materials Project"}, {"formula": "BaAu2", "space_group": "P6/mmm", "share_of_atoms": 0.15, "formation_energy_eV_per_atom": -0.816, "structure_is_from": "the Materials Project"}, {"formula": "BaIn2", "space_group": "Imma", "share_of_atoms": 0.15, "formation_energy_eV_per_atom": -0.655, "structure_is_from": "the Materials Project"}], "energy_above_that_mixture_meV_per_atom": 65}, "structure": {"cell": {"a": 4.746, "c": 11.896}, "sites": [["Ba", "2g", 0, 0.5, 0.2538], ["Mg", "1a", 0, 0, 0], ["Au", "1b", 0.5, 0.5, 0], ["Au", "2g", 0, 0.5, 0.6307], ["In", "1c", 0.5, 0.5, 0.5], ["In", "1d", 0, 0, 0.5], ["In", "2g", 0, 0.5, 0.8652]], "relaxed_in": "r²SCAN", "before_relaxation": {"source": "a calculated one from the Alexandria database", "space_group": "P-4m2", "cell": {"a": 4.819, "c": 11.829}, "sites": [["Ba", "2g", 0, 0.5, 0.2537], ["Mg", "1a", 0, 0, 0], ["Au", "1b", 0.5, 0.5, 0], ["Au", "2g", 0, 0.5, 0.6303], ["In", "1c", 0.5, 0.5, 0.5], ["In", "1d", 0, 0, 0.5], ["In", "2g", 0, 0.5, 0.8659]]}}, "notes_on_the_results": {"notes": ["No lower state came from starting with parallel spins."]}, "run_times": {"relaxation_and_ground_state": ["The learned potential PET-MAD, first guess at the structure, which DFT may not use (10 atoms): 18 s on 4 vCPUs (Intel Xeon).", "r²SCAN single point, 5 runs (10 atoms): from 13 s (128 k-points, light settings) to 30 s (384 k-points) on 4 vCPUs (AMD EPYC), summing to 1.7 min.", "r²SCAN relaxation, 2 runs (10 atoms): 12 s (144 k-points, 4 steps) and 22 s (384 k-points, 5 steps) on 16 vCPUs (AMD EPYC).", "r²SCAN single point with band energies (10 atoms, 196 k-points, bands at 104 k-points): 18 s on 16 vCPUs (AMD EPYC).", "r²SCAN single point with density of states (10 atoms, 72 k-points, 576-point k-mesh for the density of states): 29 s on 4 vCPUs (AMD EPYC).", "r²SCAN+SOC single point with density of states (10 atoms, 72 k-points, 576-point k-mesh for the density of states): 32 s on 16 vCPUs (AMD EPYC).", "Together these used 32 vCPU-minutes."]}}